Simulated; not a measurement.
{"material": "amorphous La₅₀Zr₄₀Hf₁₀ oxide", "nominal_atomic_percent": {"Hf": 3.64, "La": 18.18, "O": 63.64, "Zr": 14.55}, "how_its_cells_were_made": "The learned potential PET-MAD-S 1.6 cooled 6 melts of about 99 atoms (starting temperature 4100 to 4500 K) at 91 to 290 K/ps, with its pressure corrected to DFT's, to 45% of their starting temperature, and then to 300 K in a few ps. VASP, in r²SCAN+rVV10 without spin, then relaxed each glass's atoms and volume at 0 K. Springs kept the hot anions from pairing. So fast a quench leaves more disorder than a real glass has, and the composition may really crystallise or unmix.", "cell": "Number 5 of 6. One cell's values scatter about the glass's.", "atoms_in_the_cell": {"Hf": 4, "La": 18, "O": 63, "Zr": 14}, "structure": {"method": "A learned potential's quench, last relaxed in r²SCAN+rVV10 by our DFT code.", "cubic_cell_side_angstrom": 11.345, "positions_angstrom": {"Hf": [[0.68, 10.33, 9.68], [8.33, 6.83, 2.82], [6.03, 1.87, 9.72], [2.91, 0.2, 4.27]], "La": [[7.54, 10.18, 10.98], [9.68, 2.94, 4.62], [0.24, 2.93, 8.76], [0.32, 1.01, 1.79], [6.04, 1.84, 5.23], [9.55, 8.19, 8.3], [8.16, 5.9, 10.57], [4.56, 0.22, 1.18], [0.27, 11.27, 6.65], [11.16, 4.48, 1.03], [11.21, 9.14, 3.92], [4.65, 6.64, 0.46], [8.08, 0.07, 7.48], [3.65, 0.03, 8.48], [5.72, 5.68, 4.94], [2.16, 6.26, 3.65], [6.91, 3.7, 1.95], [4.35, 4.58, 8.11]], "O": [[2.8, 2.03, 1.09], [5.31, 11.32, 10.34], [1.71, 10.15, 5.19], [9.37, 4.65, 6.24], [3.18, 4.35, 4.65], [7.51, 10.84, 4.95], [8.0, 5.1, 3.67], [5.43, 3.66, 3.74], [4.16, 8.98, 1.51], [1.9, 2.01, 3.75], [0.18, 9.94, 0.36], [7.03, 6.29, 1.34], [5.18, 6.46, 7.12], [9.79, 9.63, 6.2], [4.37, 6.62, 2.84], [0.47, 4.67, 4.87], [10.63, 2.89, 2.54], [0.07, 2.22, 6.28], [9.04, 8.29, 10.86], [9.26, 3.17, 9.06], [1.28, 4.35, 10.34], [2.56, 10.42, 10.69], [10.98, 2.17, 11.08], [9.6, 7.26, 4.72], [11.22, 6.22, 7.87], [9.08, 0.45, 0.98], [8.15, 6.02, 8.33], [9.96, 6.59, 1.72], [6.65, 10.56, 1.86], [3.57, 5.41, 10.16], [6.73, 2.03, 0.29], [2.15, 10.76, 2.43], [4.4, 1.39, 3.26], [10.77, 6.15, 10.61], [6.53, 3.79, 9.22], [7.91, 0.87, 9.66], [3.73, 7.8, 4.96], [2.13, 4.58, 1.86], [0.93, 8.04, 2.19], [4.39, 9.23, 7.6], [5.8, 1.1, 7.77], [2.18, 3.78, 7.46], [1.24, 0.8, 8.77], [10.28, 10.64, 8.7], [2.52, 6.91, 7.97], [4.51, 10.36, 4.25], [4.03, 2.5, 9.76], [7.37, 8.05, 6.62], [2.99, 1.25, 6.06], [7.44, 9.48, 8.73], [8.8, 3.93, 0.45], [8.22, 2.16, 6.44], [6.71, 7.8, 3.9], [10.33, 0.1, 3.63], [1.98, 7.46, 11.24], [1.7, 9.77, 7.88], [0.23, 8.32, 9.59], [6.04, 7.38, 10.04], [4.62, 4.09, 1.12], [6.19, 3.95, 6.46], [7.74, 1.84, 3.45], [8.87, 9.13, 3.05], [1.0, 7.48, 5.45]], "Zr": [[8.17, 8.94, 5.1], [8.96, 2.1, 10.97], [8.32, 11.3, 2.87], [10.83, 6.03, 5.93], [4.88, 8.6, 3.45], [10.84, 7.88, 0.32], [2.18, 9.25, 0.97], [1.35, 6.4, 9.52], [5.96, 8.02, 8.12], [7.98, 4.02, 7.62], [2.65, 8.37, 6.65], [3.07, 3.62, 11.19], [3.54, 3.24, 2.86], [1.83, 3.08, 5.64]]}}, "density": {"method": "The volume that VASP's r²SCAN+rVV10 gave after the learned potential's quench.", "known_error": "It was 4% from the measured density (root mean square) in 45 oxide glasses and dense films.", "g_per_cm3": 6.25}, "thermal_conductivity": {"method": "Calculated by the harmonic theory of Allen and Feldman, in r²SCAN+rVV10 without spin, by our plane-wave PAW DFT code. That relaxed the cell's atoms again at its volume, to 0.003 eV/Å, and found its force constants by perturbation theory, at 500 eV and Γ. They were interpolated to 4×4×4 wavevectors, with the long-ranged forces of the Born charges. A mode's diffusivity sums its couplings to the others by the heat flux, and we gave that sum's delta function a Gaussian's standard deviation of 0.95 meV, which is four spacings of the lower half of the modes. The modes have Bose–Einstein statistics, and the structure is frozen at every temperature. Anharmonicity, the long free paths of sound waves, any electrons' heat and a film's interfaces are left out.", "known_error": "It usually reads low, and it failed its check on films. For about 55 bulk oxide glasses at room temperature, it gave a median 0.8 of the measured value, and 0.65 to 1.1 for eight in ten. About a quarter of those were measured as diffusivities, which we multiplied by our own heat capacities. For 19 oxide and nitride films the median was 0.8 too, but that range was 0.5 to 1.6, and it predicted the changes between one laboratory's films no better than assuming none. In–Zn and In–Ga–Zn oxides read 0.45 to 0.75, and no oxide of Hf or Zr could be checked. Other temperatures are nearly unchecked, and the cold values can be much lower still, as Si₃N₄'s was at 100 K.", "at_300_k_w_per_m_k": 0.814, "along_x_y_and_z_at_300_k_w_per_m_k": [0.77, 0.767, 0.904], "by_temperature_w_per_m_k": {"100 K": 0.431, "150 K": 0.586, "200 K": 0.693, "250 K": 0.765, "300 K": 0.814, "400 K": 0.871, "500 K": 0.902, "600 K": 0.92}}, "dielectric_response": {"method": "Perturbation theory in r²SCAN+rVV10 by our DFT code, on a shifted 2×2×2 mesh, with the ions' part from the harmonic modes at Γ. One soft mode can dominate that part in a cell.", "known_error": "These weren't themselves checked against measurements. In 356 oxide cells both constants were a median 2% above those of a method in VASP, whose static constant erred by about 25% against measured oxides. That one was 1.6 to 1.8 times too high for five of nine films with much La or Zr, and only 0.4 to 0.6 of the four highest measured constants, those of Nb₂O₅, SrTa₂O₆, LaLuO₃ and a bismuth borate.", "electronic_dielectric_constant": 4.4, "static_dielectric_constant": 26.2, "mean_born_charges_e": {"Hf": 4.87, "La": 4.19, "O": -2.62, "Zr": 5.01}}, "notes_on_the_results": {"remarks": ["1 of the 6 melts showed Bragg peaks at first, and ended amorphous only when cooled again, faster."]}, "run_times": ["r²SCAN+rVV10 relaxation, perturbation theory with a field and Allen–Feldman sums in our DFT code (99 atoms): 923 s on 16 vCPUs (AMD EPYC)."]}